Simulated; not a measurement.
{"formula": "LiCoO2", "space_group": "R-3m", "property": "the optical frequencies, with the atoms that move in each", "method": {"name": "lattice dynamics at Γ, starting from the crystal as relaxed in vdW-DF2", "program": "VASP 6.6.1", "run_in": "vdW-DF2", "as_run": ["VASP calculated the vibrations at Γ from displacements in vdW-DF2, for the relaxed crystal."], "in_general": "The harmonic frequencies at the zone centre of the primitive cell are calculated in the ground state's own method and magnetic order, for a metal or an insulator. They leave out the longitudinal shift, anharmonicity and the rest of the zone, so they can't show that a crystal is stable. Against 15 or more crystals' measurements, r²SCAN's and HSE06's highest frequency was typically 2 or 3% off, more if soft. Our DFT code gives the force constants, or VASP the forces on displaced atoms, from which our own scripts take them. The scripts impose the crystal's symmetry and the acoustic sum rule, and find the modes."}, "notes": ["VASP calculated the vibrations at Γ from displacements in vdW-DF2, for the relaxed crystal."], "structure": {"cell": {"a": 2.903, "c": 14.229}, "sites": [["Li", "3a", 0, 0, 0], ["Co", "3b", 0, 0, 0.5], ["O", "6c", 0, 0, 0.2401]], "relaxed_in": "vdW-DF2", "starting_structure": "a measured one from the Crystallography Open Database"}, "values": {"lowest_optical_vibration_at_Γ_in_cm⁻¹": 184, "highest_vibration_at_Γ_without_the_longitudinal_shift_in_cm⁻¹": 550}, "notes_on_the_results": {"notes": ["Optical vibrations at Γ in cm⁻¹, each with the element that has the largest share of its kinetic energy: 184 (×2, 93% Li), 348 (83% Li), 424 (×2, 100% O), 479 (×2, 65% O), 519 (50% O), 550 (100% O). In a polar crystal these are the transverse frequencies.", "Each element's frequency in cm⁻¹, if one of its atoms moved in every primitive cell, all in step, with the other atoms held, as a root mean square over sites and directions: Li 252, Co 301 and O 431. That leaves out the forces between an atom and its own copies, the nearest 2.9 Å away, so an atom that moved alone could be far faster. The root mean square of all the frequencies at Γ, with the three acoustic ones as zero, is 363 cm⁻¹."]}, "run_times": {"this_calculation": ["VASP, vdW-DF2 forces in one displaced cell for Γ phonons, 4 runs (4 atoms, 784 k-points): 46 s to 2.0 min each on 16 vCPUs, summing to 4.8 min."]}}